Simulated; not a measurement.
{"formula": "Na6CdCl8", "space_group": "Fm-3m", "property": "spin–orbit splittings at the band edges", "method": {"name": "r²SCAN with spin–orbit coupling", "program": "dft", "known_error": "In our tests on 11 semiconductors with no atom heavier than tellurium, r²SCAN's split-off energies were typically 5% under the measured ones (in Carrier and Wei, arXiv:cond-mat/0403409), while its gaps are usually too narrow, and its spin splittings have had only one test against measurement (Sakano et al., arXiv:1205.3005)."}, "notes": ["The bands, and so the gap, were made self-consistent with spin–orbit coupling, with no atom moved.", "The crystal has an inversion, which with time reversal keeps every level twofold, so no band's spins are split.", "The remaining notes are on the crystal's structure and ground state.", "The gap of a halide in r²SCAN is typically 25 to 35% too narrow, by our tests."], "structure": {"cell": {"a": 11.217}, "sites": [["Na", "24d", 0, 0.25, 0.25], ["Cd", "4a", 0, 0, 0], ["Cl", "8c", 0.25, 0.25, 0.25], ["Cl", "24e", 0.2361, 0, 0]], "relaxed_in": "r²SCAN", "starting_structure": "a calculated one from the Materials Project"}, "values": {"r²SCAN_gap_without_the_coupling_eV": 4.87, "r²SCAN_gap_with_the_coupling_eV": 4.87, "valence_top_at": "Γ", "conduction_bottom_at": "Γ", "valence_spin_splitting_meV": 0, "valence_spin_splitting_coefficient_α_eV_Å": 0, "conduction_spin_splitting_meV": 0, "conduction_spin_splitting_coefficient_α_eV_Å": 0}, "ground_state": {"method": "r²SCAN", "program": "dft", "energy_above_hull_meV_per_atom": 0, "magnetic_order": "none"}, "notes_on_the_results": {"notes": ["Without the coupling, neither edge is a threefold level that lies clear of the other bands, so no split-off energy is given."]}, "run_times": {"this_property": ["r²SCAN+SOC single point with band energies (15 atoms, 3×3×3 k-mesh, with a search for the band edges over many further k-points): 8 s on 16 vCPUs (AMD EPYC)."]}}